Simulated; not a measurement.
{"formula": "C14H16N2S", "space_group": "P-1", "property": "orbital make-up of the electronic states", "method": {"name": "r²SCAN+rVV10, with Löwdin's projections of the states", "program": "our DFT code", "known_error": "In our tests on 61 crystals, our DFT code and VASP agreed within 0.05 eV on a centre and 1 point on a share nine times in ten, but another choice of orbitals often changes a share by 10 to 60% of itself, and typically moves a centre by 0.1 eV, or by 0.3 for an early metal's d and 0.7 for a metal's p."}, "notes": ["Our DFT code projects the states on free atoms' orbitals, made orthogonal by Löwdin's method, and our own script averages over energy, so counts and shares are approximate.", "A shell's centre is the mean energy of the middle 80% of its filled states, over all its element's atoms, and its marks are the means around their 10% and 90% points. Its count includes its share of the bonds, so a formally empty shell has one too.", "Energies are from the valence-band top, and states are counted down to −12 eV. A shell may have gaps between its marks, so its centre is a mean and needn't be a level. Weight in a distant band can pull a mark far out, and the centre too.", "The shares of the highest filled and the lowest empty state are means over any states that are degenerate with them. Those within 0.3 eV can differ, since a flatter band nearby can outweigh that state.", "The rest of the states lies in shells that aren't named, such as most elements' outer s, or in no orbital, as between the atoms.", "The remaining notes are on the crystal's structure and ground state.", "In a crystal of molecules, the gap in r²SCAN+rVV10 was typically 35 to 45% narrower than by G₀W₀ in our tests."], "caution": "Some of these results are doubtful; see the notes after them.", "values": {"filled_shells": {"C 2p": {"electrons_per_atom": 2.8, "centre_eV": -5.26, "lower_mark_eV": -9.6, "upper_mark_eV": -2.0}, "H 1s": {"electrons_per_atom": 0.7, "centre_eV": -6.26, "lower_mark_eV": -10.2, "upper_mark_eV": -3.3}, "N 2p": {"electrons_per_atom": 3.9, "centre_eV": -5.25, "lower_mark_eV": -10.2, "upper_mark_eV": -1.2}, "S 3p": {"electrons_per_atom": 3.9, "centre_eV": -3.97, "lower_mark_eV": -7.9, "upper_mark_eV": -1.5}}, "shares_within_0.3_eV_of_the_valence_band_top_percent": {"C 2p": 50, "N 2p": 35, "S 3p": 12, "the rest": 2}, "shares_within_0.3_eV_of_the_conduction_band_bottom_percent": {"C 2p": 87, "H 1s": 2, "S 3p": 1, "the rest": 9}, "shares_of_the_highest_filled_state_percent": {"C 2p": 51, "N 2p": 36, "S 3p": 11, "the rest": 2}, "shares_of_the_lowest_empty_state_percent": {"C 2p": 87, "H 1s": 2, "S 3p": 1, "the rest": 9}}, "structure": {"cell": {"a": 5.672, "b": 10.254, "c": 11.731, "alpha": 64.99, "beta": 78.19, "gamma": 88.48}, "sites": [["C", "2i", 0.0185, 0.3933, 0.363], ["C", "2i", 0.0018, 0.826, 0.8845], ["C", "2i", 0.0161, 0.0367, 0.6626], ["C", "2i", 0.0422, 0.2991, 0.3045], ["C", "2i", 0.1253, 0.897, 0.7387], ["C", "2i", 0.1477, 0.7996, 0.6711], ["C", "2i", 0.1957, 0.6102, 0.5524], ["C", "2i", 0.2102, 0.8927, 0.9146], ["C", "2i", 0.3274, 0.7983, 0.0206], ["C", "2i", 0.3606, 0.8028, 0.5853], ["C", "2i", 0.3572, 0.9282, 0.7764], ["C", "2i", 0.3851, 0.7091, 0.5265], ["C", "2i", 0.3831, 0.8332, 0.1121], ["C", "2i", 0.4693, 0.3931, 0.8867], ["H", "2i", 0.0006, 0.7084, 0.9262], ["H", "2i", 0.003, 0.1091, 0.7102], ["H", "2i", 0.1268, 0.0933, 0.5656], ["H", "2i", 0.1798, 0.1436, 0.0885], ["H", "2i", 0.164, 0.9847, 0.3474], ["H", "2i", 0.1666, 0.471, 0.3405], ["H", "2i", 0.2083, 0.3057, 0.2364], ["H", "2i", 0.161, 0.9907, 0.9264], ["H", "2i", 0.2162, 0.5359, 0.5078], ["H", "2i", 0.2589, 0.5534, 0.7993], ["H", "2i", 0.3471, 0.93, 0.1255], ["H", "2i", 0.3737, 0.5708, 0.9204], ["H", "2i", 0.4443, 0.0367, 0.7206], ["H", "2i", 0.5116, 0.8767, 0.5673], ["H", "2i", 0.4906, 0.849, 0.7783], ["H", "2i", 0.4462, 0.2884, 0.5381], ["N", "2i", 0.3678, 0.5188, 0.8626], ["N", "2i", 0.408, 0.6691, 0.0229], ["S", "2i", 0.4507, 0.2976, 0.7947]], "relaxed_in": "r²SCAN+rVV10", "starting_structure": "a measured one from the Crystallography Open Database"}, "ground_state": {"method": "r²SCAN+rVV10", "program": "our DFT code", "energy_above_hull_meV_per_atom": 170, "magnetic_order": "none"}, "notes_on_the_results": {"notes": ["What a shell has below the lowest energy that is counted, as in the 2s bands of N, O and F, is left out, so its count can be short. That limit may run through a band here, so the marks and centres of H 1s and N 2p may depend on it.", "The remaining notes are on the crystal's structure and ground state.", "Its volume ends 8% smaller than in the measured structure from which it began. The calculation leaves out thermal and zero-point expansion."]}, "run_times": {"this_property": ["Our DFT code, r²SCAN+rVV10 single point with density of states (66 atoms, 45 k-points, 360-point k-mesh for the density of states): 2.6 min on 16 vCPUs (AMD EPYC)."]}}